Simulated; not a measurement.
{"formula": "LaRhCuSn2", "space_group": "P4/nmm", "property": "relaxed structure and formation energy", "method": {"name": "r²SCAN", "program": "dft", "known_error": "On alloys and other crystals with few anions or none in our tests, it missed measured formation enthalpies by 0.05 eV per atom and volumes by 1.5% on average. Its competing phases and elements may have used any of our builds. Put on one zero, their energies agreed within 0.13 meV per atom in nine of ten, but about one magnetic run in fifty ended in another state."}, "notes": ["A learned potential took the relaxation's first steps, and DFT finished it. No distortion of lower symmetry was looked for, except any that an order of spins or orbitals brings, so the crystal may be unstable against one.", "The values with spin–orbit coupling rest on a further run, with no atom moved. All the others leave it out.", "The hull is built from a list of measured and predicted phases of these elements, in the same method. Most of those were relaxed by a learned potential and then loosely by DFT, which in a few left the potential's cell as it was.", "In our tests the cohesive energies of 22 transition metals missed by 0.4 eV per atom on average, and a compound carries its elements' errors in proportion.", "The states at the Fermi level are averaged over about 0.1 eV.", "A label such as Sn1 counts that element's sites, in the structure's order.", "The formation energy is relative to double hcp La, fcc Rh, fcc Cu and grey Sn.", "Our list of phases has no other structure of this formula, so none was compared.", "r²SCAN puts grey tin, the reference for Sn, about 0.1 eV per atom too far below white tin, the metal (against the real difference in Mehl et al., arXiv:2010.07168). So a metal's formation energy can be about 0.1 eV too high for each Sn atom, as our fit to measured intermetallics also finds, with a wide scatter. That changes its energy above the hull only where elemental Sn is a competing phase."], "structure": {"origin_choice": 2, "cell": {"a": 4.469, "c": 10.784}, "sites": [["La", "2c", 0.25, 0.25, 0.2423], ["Rh", "2a", 0.75, 0.25, 0], ["Cu", "2c", 0.25, 0.25, 0.6333], ["Sn", "2b", 0.75, 0.25, 0.5], ["Sn", "2c", 0.25, 0.25, 0.87]], "relaxed_in": "r²SCAN", "before_relaxation": {"source": "a calculated one from the Open Quantum Materials Database", "space_group": "P4/nmm", "origin_choice": 2, "cell": {"a": 4.496, "c": 10.841}, "sites": [["La", "2c", 0.25, 0.25, 0.2402], ["Rh", "2a", 0.75, 0.25, 0], ["Cu", "2c", 0.25, 0.25, 0.6338], ["Sn", "2b", 0.75, 0.25, 0.5], ["Sn", "2c", 0.25, 0.25, 0.8696]]}}, "values": {"formation_energy_eV_per_atom": -0.646, "energy_above_hull_meV_per_atom": 30, "cohesive_energy_eV_per_atom": 4.6, "band_gap_eV": 0.0, "states_at_fermi_level_per_eV_per_atom": 0.47, "unenhanced_sommerfeld_coefficient_mJ_per_K2_per_mol_of_atoms": 1.1, "density_g_per_cm3": 8.37, "volume_Å3_per_atom": 21.54, "magnetic_order": "none", "formation_energy_with_spin_orbit_eV_per_atom": -0.645, "band_gap_with_spin_orbit_eV": 0.0, "states_at_fermi_level_with_spin_orbit_per_eV_per_atom": 0.47, "dimensions_of_bonding": 3, "is_polar": false, "nearest_neighbours_Å": {"Cu–Sn": 2.55, "Rh–Sn": 2.64, "La–Sn": 3.38}, "neighbours": {"La": "8 Sn (4 at 3.38 and 4 at 3.57 Å), 4 Cu at 3.43 Å and 4 Rh at 3.44 Å [1 more Sn at 4.01 Å]", "Rh": "4 Sn at 2.64 Å, 4 Rh at 3.16 Å and 4 La at 3.44 Å", "Cu": "5 Sn (1 at 2.55 and 4 at 2.66 Å) and 4 La at 3.43 Å", "Sn1": "4 Cu at 2.66 Å, 4 Sn at 3.16 Å and 4 La at 3.57 Å [distorted cuboctahedron]", "Sn2": "1 Cu at 2.55 Å, 4 Rh at 2.64 Å and 4 La at 3.38 Å [1 more La at 4.01 Å]"}, "lowest_mixture_of_other_formulas": [{"formula": "LaRhSn2", "space_group": "Cmcm", "share_of_atoms": 0.8, "formation_energy_eV_per_atom": -0.844, "structure_is_from": "the Materials Project"}, {"formula": "Cu", "share_of_atoms": 0.2}], "energy_above_that_mixture_meV_per_atom": 30}, "notes_on_the_results": {"notes": ["No lower state came from starting with parallel or opposed spins. The first, coarse run had moments, which died in the relaxation."]}, "run_times": {"relaxation_and_ground_state": ["The learned potential PET-MAD, first guess at the structure, which DFT may not use (10 atoms): 16 s on 4 vCPUs (AMD EPYC).", "r²SCAN single point, 8 runs: from 17 s (10 atoms, 144 k-points, light settings) to 76 s (20 atoms, 72 k-points, spin-polarised, light settings) on 4 vCPUs (Intel Xeon), summing to 5.0 min.", "r²SCAN single point, 2 runs (20 atoms, 72 k-points, spin-polarised, light settings): 11 to 24 s each on 16 vCPUs.", "r²SCAN relaxation, 2 runs (10 atoms, 192 k-points, spin-polarised, 5 steps): 18 to 20 s each on 16 vCPUs.", "r²SCAN single point with band energies (10 atoms, 200 k-points, bands at 121 k-points): 9 s on 16 vCPUs (AMD EPYC).", "r²SCAN single point with density of states (10 atoms, 147 k-points, 1,176-point k-mesh for the density of states): 7 s on 16 vCPUs (AMD EPYC).", "r²SCAN+SOC single point with density of states (10 atoms, 147 k-points, 1,176-point k-mesh for the density of states): 33 s on 16 vCPUs (Intel Xeon).", "Together these used 54 vCPU-minutes."]}}